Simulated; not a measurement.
{"formula": "La2Cu5Al12", "space_group": "R-3m", "property": "Bader charges", "method": {"name": "r²SCAN, with Bader's analysis of the density", "program": "our DFT code", "known_error": "In our tests on over 100 crystals, our DFT code's and VASP's mean charges of an element differed by 0.01 e in the median, and by about 0.3 e at most, in perchlorates, where our DFT code's match a calculation with all the electrons."}, "notes": ["Sites are numbered by element in the order of the structure's list, and are given only where an element's atoms differ by 0.05 e or more.", "A Bader charge is not an oxidation state: in a salt it's usually smaller, and in an alloy it also counts how the atoms share the space.", "Our own script averages the atoms' charges, and gives any maximum of the density on a bond between two like atoms of a non-metal or metalloid to those atoms.", "Electrons between the atoms, as in an electride, count as an atom's unless the density has a maximum there."], "structure": {"cell": {"a": 9.076, "c": 13.27}, "sites": [["La", "6c", 0, 0, 0.3451], ["Cu", "6c", 0, 0, 0.0972], ["Cu", "9d", 0.5, 0, 0.5], ["Al", "18f", 0.2861, 0, 0], ["Al", "18h", 0.1604, 0.8396, 0.1798]], "relaxed_in": "r²SCAN", "starting_structure": "a calculated one from the Alexandria database"}, "values": {"mean_charges_e": {"La": 1.27, "Cu": -1.1, "Al": 0.25}, "charges_of_unlike_sites_e": {"Cu1": -0.43, "Cu2": -1.54, "Al1": 0.15, "Al2": 0.34}, "mean_basin_volumes_Å3": {"La": 22.3, "Cu": 17.7, "Al": 15.2}}, "ground_state": {"method": "r²SCAN", "program": "our DFT code", "energy_above_hull_meV_per_atom": 77, "magnetic_order": "none"}, "run_times": {"this_property": ["Our DFT code, r²SCAN single point with Bader charges (19 atoms, 7×7×7 k-mesh): 21 s on 16 vCPUs (AMD EPYC)."]}}